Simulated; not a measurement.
{"reaction": "[La(iPr)3]2 → 2 La(iPr)3", "what": "Splitting the dimer of triisopropyllanthanum, in the gas", "ligands": {"iPr": "isopropyl"}, "about": "Each species is calculated as one uncharged molecule in vacuum, in its lowest form found, whatever its form in a real solid, liquid or vapour. Molecules are chosen to fill series, and some have never been made.", "series": ["Splitting the dimer of M(iPr)3, in the gas", "Splitting the dimer of LaZ3, in the gas"], "method": {"program": "The DFT code, in Gaussian basis sets, with all electrons and scalar relativity (X2C).", "structures": "Shapes, conformers and spins were searched with the learned potential OrbMol-v2. The lowest few of each spin were then relaxed in PBE0-D3(BJ), which also gave the harmonic vibrations. That used x2c-TZVPPall on C and H, and the energies' basis on other atoms.", "energies": "Single points on those structures, each with a search for lower electronic states, in x2c-TZVPPall (quadruple zeta from K on) with added diffuse functions, and with no counterpoise correction. Open shells are unrestricted, and so is a singlet where that lowers it. Each species has the spin that is lowest in ωB97M-V, which is the main method. ωB97M(2) is a double hybrid.", "thermal_terms": "An ideal gas at 1 bar, of rigid rotors with PBE0-D3(BJ)'s unscaled harmonic vibrations. The entropy of modes under about 100 cm⁻¹ is damped by Grimme's formula. Only one conformer counts, so entropies and free energies of floppy molecules are rough. All the methods share these terms, and the spin–orbit shift.", "charges_and_bond_orders": "Intrinsic charges and spin populations come from the DFT code's own form of intrinsic atomic orbitals, and bond orders are Wiberg–Mayer indices in similar orbitals.", "spin_orbit_coupling": "Its shift is that of self-consistent two-component PBE0, in a triple-zeta basis with spin–orbit core potentials on heavy atoms. A light degenerate radical has its first-order lowering instead, and a free F, Cl or Br atom has its hydride's shift plus that lowering (an atom's from the DFT code's built-in PBE atom)."}, "check_against_measurements": "This reaction counts as unchecked, as the check had too few cases like it. On 20 measured enthalpies of splitting dimers (halides of Li, Na, K, Al, Ga, In, Sn and Fe, and Al2Me6), ωB97M-V is off by a mean of 5 kJ/mol (3.1%), and passes the marks that were set beforehand.", "check_of_the_search": "Of 139 random reactions that were searched again, with 2.5 times the effort and other random starts, 0 of 263 species and 2 of 32 saddles came out over 4 kJ/mol lower. The largest fall in a barrier was 41 kJ/mol (13%). The reaction enthalpies moved by a mean of 0.1 kJ/mol (0.04%). That leaves out 1 whose repeat hadn't ended.", "products_less_reactants": {"enthalpy_at_298_K_kJ_per_mol": {"ωB97M-V": 165.7, "PBE0-D3(BJ)": 151.1, "r²SCAN-D4": 140.5, "ωB97M(2)": 170.6}, "agreement": "The 4 values agree on its sign. They span 30 kJ/mol, or 18% of ωB97M-V's.", "its_parts_kJ_per_mol": {"ωB97M-V electronic energy": 179.0, "spin–orbit shift": -0.2, "PBE0-D3(BJ) zero-point energy": -13.3, "heating to 298 K": 0.2}, "PBE0-D3(BJ)_entropy_at_298_K_J_per_mol_K": 207, "ωB97M-V_Gibbs_energy_at_1_bar_kJ_per_mol": {"298 K": 104, "500 K": 61, "700 K": 20}, "D3(BJ)_dispersion's_part_of_PBE0's_value_kJ_per_mol": 55.9}, "ceilings_on_the_rate": {"method": "A rough ceiling, as no path was searched: the equilibrium constant, times the rate at which the two products would rejoin if every collision of hard spheres 5 Å across did so, and at most kT/h. A barrier to rejoining, a change of spin or the need to line up makes the real rate lower, perhaps by powers of ten. It's the forward rate alone, in the high-pressure limit, so a small molecule at a reactor's pressure can be far slower, and a surface far faster. The rates aren't checked against measurements, and an error of 10 kJ/mol changes one 8-fold at 300 °C. The methods share their entropies, whose error can be tenfold too, and isn't in the spread.", "200 °C": {"log10_of_the_rate_per_s": {"ωB97M-V": 1.8, "PBE0-D3(BJ)": 3.4, "r²SCAN-D4": 4.6, "ωB97M(2)": 1.3}, "spread_across_methods_in_powers_of_ten": 3.3, "in_ωB97M-V": {"set_by": "the products' parting", "ΔH_kJ_per_mol": 164, "log10_of_the_prefactor_of_exp(−ΔH/RT)_per_s": 19.9}}, "300 °C": {"log10_of_the_rate_per_s": {"ωB97M-V": 5.0, "PBE0-D3(BJ)": 6.3, "r²SCAN-D4": 7.3, "ωB97M(2)": 4.5}, "spread_across_methods_in_powers_of_ten": 2.7, "in_ωB97M-V": {"set_by": "the products' parting", "ΔH_kJ_per_mol": 162, "log10_of_the_prefactor_of_exp(−ΔH/RT)_per_s": 19.8}}, "400 °C": {"log10_of_the_rate_per_s": {"ωB97M-V": 7.2, "PBE0-D3(BJ)": 8.3, "r²SCAN-D4": 9.1, "ωB97M(2)": 6.8}, "spread_across_methods_in_powers_of_ten": 2.3, "in_ωB97M-V": {"set_by": "the products' parting", "ΔH_kJ_per_mol": 161, "log10_of_the_prefactor_of_exp(−ΔH/RT)_per_s": 19.7}}}, "species": [{"species": "[La(iPr)3]2", "name": "triisopropyllanthanum dimer", "formula": "C18H42La2", "spin": "singlet", "starts_relaxed": {"by the learned potential": 104, "by DFT, until clearly higher": 4}, "in_PBE0-D3(BJ)": {"bonds_to_the_centre": [{"ligand": "iPr", "count": 1, "distances_Å": {"La–C": 2.494}, "bond_order": 0.75, "relaxed_force_constant_N_per_m": 115, "ligand's_intrinsic_charge_e": -0.35}, {"ligand": "iPr", "count": 3, "distances_Å": {"La–C": 2.456}, "bond_order": 0.76, "relaxed_force_constant_N_per_m": 134, "ligand's_intrinsic_charge_e": -0.3}, {"ligand": "iPr", "count": 1, "binds": "bridging", "distances_Å": {"La–C": [2.687, 2.734]}, "sum_of_those_bonds'_orders": 0.79, "ligand's_intrinsic_charge_e": -0.27}, {"ligand": "iPr", "count": 1, "binds": "bridging", "distances_Å": {"La–C": [2.701, 2.702]}, "sum_of_those_bonds'_orders": 0.81, "ligand's_intrinsic_charge_e": -0.28}], "angles_degrees": {"C–La–C": [89, 106, 109, 113, 117, 120]}, "distance_between_the_centres_Å": 3.645, "bond_order_between_the_centres": 0.13, "centre's_charge_e": {"intrinsic": 0.91, "Bader": 1.81}, "dipole_moment_D": 0.6, "highest_filled_level_eV": -5.11, "orbital_gap_eV": 4.73, "zero_point_energy_kJ_per_mol": 1435.1, "entropy_at_298_K_J_per_mol_K": 865, "strongest_harmonic_infrared_bands_[cm⁻¹,km/mol]": [[2872, 175], [2956, 111], [2972, 153], [2986, 614], [3017, 187]], "atoms_Å": "La 0.000 0.000 0.000; C -0.913 -2.262 1.611; C -0.389 -0.994 2.254; C 0.916 -1.241 2.985; H -1.947 -2.160 1.264; H -0.875 -3.148 2.260; H -0.319 -2.573 0.723; H -1.142 -0.582 2.930; H 1.732 -1.512 2.297; H 1.251 -0.356 3.532; H 0.862 -2.069 3.709; C -1.602 1.713 -1.798; C -2.080 0.395 -1.244; C -2.924 0.561 0.000; H -2.321 2.538 -1.691; H -0.684 2.108 -1.292; H -1.326 1.641 -2.850; H -2.572 -0.215 -1.999; H -3.465 -0.353 0.253; H -3.656 1.378 -0.062; H -2.329 0.809 0.909; C 3.291 -1.707 -1.865; C 1.941 -1.383 -1.240; C 0.844 -2.148 -1.974; H 4.135 -1.194 -1.373; H 3.319 -1.440 -2.935; H 3.549 -2.772 -1.838; H 2.004 -1.755 -0.201; H 0.920 -1.973 -3.050; H 0.884 -3.233 -1.817; H -0.197 -1.859 -1.732; La 2.926 1.084 -1.883; C 1.607 3.115 -3.542; C 2.138 1.818 -4.100; C 1.060 0.784 -4.311; H 2.310 3.940 -3.673; H 0.639 3.430 -3.957; H 1.391 3.067 -2.444; H 2.739 1.978 -4.995; H 0.682 0.362 -3.356; H 1.421 -0.068 -4.894; H 0.154 1.163 -4.809; C 5.746 0.956 -2.921; C 5.344 1.348 -1.515; C 5.253 2.847 -1.341; H 6.588 1.536 -3.327; H 4.932 1.119 -3.660; H 6.015 -0.101 -2.988; H 5.991 0.899 -0.762; H 5.191 3.137 -0.289; H 6.084 3.406 -1.794; H 4.356 3.293 -1.832; C 0.634 2.508 1.271; C 1.755 2.022 0.362; C 2.913 1.520 1.222; H -0.163 3.024 0.730; H 0.169 1.688 1.860; H 0.988 3.193 2.052; H 2.089 2.917 -0.197; H 2.600 0.674 1.843; H 3.296 2.286 1.911; H 3.789 1.175 0.652"}}, {"species": "La(iPr)3", "name": "triisopropyllanthanum", "formula": "C9H21La", "spin": "singlet", "starts_relaxed": {"by the learned potential": 36, "by DFT, until clearly higher": 2}, "in_PBE0-D3(BJ)": {"bonds_to_the_centre": [{"ligand": "iPr", "count": 3, "distances_Å": {"La–C": 2.461}, "bond_order": 0.75, "relaxed_force_constant_N_per_m": 128, "ligand's_intrinsic_charge_e": -0.32}], "angles_degrees": {"C–La–C": [119]}, "centre's_charge_e": {"intrinsic": 0.95, "Bader": 1.77}, "dipole_moment_D": 0.44, "highest_filled_level_eV": -5.17, "orbital_gap_eV": 4.37, "zero_point_energy_kJ_per_mol": 710.9, "entropy_at_298_K_J_per_mol_K": 536, "strongest_harmonic_infrared_bands_[cm⁻¹,km/mol]": [[447, 149], [733, 106], [2676, 412], [2981, 446], [3001, 170]], "atoms_Å": "La 0.000 0.000 0.000; C 2.540 -1.717 0.244; C 1.121 -2.190 0.024; C 0.409 -2.548 1.298; H 2.587 -0.704 0.696; H 3.127 -2.349 0.926; H 3.095 -1.649 -0.695; H 1.048 -2.983 -0.719; H -0.443 -3.209 1.129; H 1.043 -3.001 2.072; H -0.018 -1.656 1.845; C 0.940 1.855 2.006; C 1.292 2.020 0.555; C 0.432 3.040 -0.157; H 0.056 1.173 2.184; H 1.754 1.416 2.586; H 0.617 2.774 2.513; H 2.358 2.188 0.411; H 0.826 3.282 -1.148; H -0.606 2.683 -0.324; H 0.312 3.988 0.388; C -2.238 -1.141 -1.773; C -2.166 0.232 -1.144; C -2.865 0.315 0.183; H -1.896 -1.130 -2.811; H -3.242 -1.590 -1.764; H -1.598 -1.884 -1.253; H -2.480 1.026 -1.820; H -3.125 1.340 0.456; H -3.772 -0.299 0.270; H -2.246 -0.068 1.048"}}], "notes_on_the_results": {"remarks": ["The dimer is bridged by 2 iPr."]}, "run_times": ["search over shapes, conformers and spins, with the learned potential OrbMol-v2, 2 runs (31 to 62 atoms): 262 to 3,121 s each on 4 vCPUs (AMD EPYC).", "PBE0-D3(BJ) relaxations and vibrations, in the DFT code (62 atoms): 2,223 s on 32 vCPUs (AMD EPYC).", "single points in four functionals, with PBE0's charges and bond orders, in the DFT code (62 atoms): 587 s on 32 vCPUs (Intel Xeon).", "PBE0-D3(BJ) relaxations and vibrations, in the DFT code (31 atoms): 424 s on 16 vCPUs (AMD EPYC).", "single points in four functionals, with PBE0's charges and bond orders, in the DFT code (31 atoms): 210 s on 16 vCPUs (AMD EPYC).", "PBE0 single points without and with spin–orbit coupling, in the DFT code (62 atoms): 80 s on 32 vCPUs (Intel Xeon).", "PBE0 single points without and with spin–orbit coupling, in the DFT code (31 atoms): 33 s on 8 vCPUs (AMD EPYC)."]}